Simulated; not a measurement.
{"formula": "Tl3In2Br6", "space_group": "C2/m", "property": "Bader charges", "method": {"name": "r²SCAN+rVV10, with Bader's analysis of the density", "program": "our DFT code", "known_error": "In our tests on over 100 crystals, our DFT code's and VASP's mean charges of an element differed by 0.01 e in the median, and by about 0.3 e at most, in perchlorates, where our DFT code's match a calculation with all the electrons."}, "notes": ["A Bader charge is not an oxidation state: in a salt it's usually smaller, and in an alloy it also counts how the atoms share the space.", "Our own script averages the atoms' charges, and gives any maximum of the density on a bond between two like atoms of a non-metal or metalloid to those atoms.", "Electrons between the atoms, as in an electride, count as an atom's unless the density has a maximum there.", "The values leave out spin–orbit coupling."], "structure": {"cell": {"a": 21.092, "b": 5.853, "c": 5.793, "beta": 93.54}, "sites": [["Tl", "2a", 0, 0, 0], ["Tl", "4i", 0.2111, 0, 0.8416], ["In", "4i", 0.4276, 0, 0.4813], ["Br", "4i", 0.0881, 0, 0.5126], ["Br", "4i", 0.2932, 0, 0.4071], ["Br", "4i", 0.4082, 0, 0.9663]], "relaxed_in": "r²SCAN+rVV10", "starting_structure": "a calculated one from the Alexandria database"}, "values": {"mean_charges_e": {"Tl": 0.68, "In": 0.88, "Br": -0.64}, "mean_basin_volumes_Å3": {"Tl": 32.9, "In": 23.0, "Br": 35.4}}, "ground_state": {"method": "r²SCAN+rVV10", "program": "our DFT code", "energy_above_hull_meV_per_atom": 51, "magnetic_order": "none"}, "notes_on_the_results": {"notes": ["The remaining notes are on the crystal's structure and ground state.", "The crystal's relaxation began in space group P-1 with 11 atoms in the primitive cell, and ended within 0.03 Å of the higher symmetry of space group C2/m."]}, "run_times": {"this_property": ["Our DFT code, r²SCAN+rVV10 single point with Bader charges (11 atoms, 270 k-points): 24 s on 16 vCPUs (Intel Xeon)."]}}